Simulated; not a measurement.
{"formula": "CuAlTe2", "space_group": "I-42d", "property": "relaxed structure and ground state", "method": {"name": "AM05", "program": "VASP 6.6.1", "in_general": "The crystal is relaxed with density functional theory in VASP, a plane-wave PAW code, using AM05, a GGA functional, with spin. DFT starts from a learned potential's guess (PET-MAD or PET-OMat) where that lies near the starting structure, and from the starting structure too where the guess goes far. A few collinear magnetic orders are tried wherever a moment survives, and the relaxation keeps the starting symmetry unless such an order lowers it. All this is at 0 K, for perfectly ordered crystals, without zero-point energy, spin–orbit coupling, a Hubbard U or long-range dispersion forces. VASP gives the energies, forces and stresses, and our own optimiser moves the atoms and the cell, with the stress corrected for the finite cutoff.", "caveats": ["Spin–orbit coupling, which is left out, may narrow this gap. In our tests on 257 tellurides, pooled over methods from PBE and r²SCAN to hybrids and G₀W₀, it took 0.2 eV off the gap in the median, and up to 0.6."]}, "values": {"volume_Å3_per_atom": 27.08, "density_g_per_cm3": 5.3, "formation_energy_eV_per_atom": -0.276, "band_gap_eV": 1.16, "least_direct_gap_eV": 1.16, "magnetic_order": "none"}, "structure": {"cell": {"a": 6.017, "c": 11.967}, "sites": [["Cu", "4a", 0, 0, 0], ["Al", "4b", 0, 0, 0.5], ["Te", "8d", 0.2382, 0.25, 0.125]], "relaxed_in": "AM05", "starting_structure": "a calculated one from the Materials Project", "before_relaxation": {"space_group": "I-42d", "cell": {"a": 6.035, "c": 12.012}, "sites": [["Cu", "4a", 0, 0, 0], ["Al", "4b", 0, 0, 0.5], ["Te", "8d", 0.2416, 0.25, 0.125]]}}, "measured": ["Measured at an unlisted temperature: a = 5.976 Å and c = 11.804 Å (Hahn et al., Zeitschrift für anorganische und allgemeine Chemie 271, 153, 1953; COD 1542203). The relaxed volume is 2.8% larger. Only the cell is compared, since that entry's coordinates are uncertain."], "notes_on_the_results": {"notes": ["Relaxed CuAlTe₂: space group I-42d, 8 atoms in the primitive cell, 27.08 Å³ per atom, 5.30 g/cm³", "Neighbours: Cu has 4 Te at 2.56 Å [CuTe₄ tetrahedron]. Al has 4 Te at 2.64 Å [AlTe₄ tetrahedron]. Te has 2 Cu at 2.56 Å and 2 Al at 2.64 Å.", "Formation energy: −0.276 eV per atom, from fcc Cu (space group Fm-3m), fcc Al (space group Fm-3m) and trigonal Te (space group P3_121).", "Magnetism: no moments survive from a start with parallel spins.", "Band gap (AM05): 1.16 eV, direct, at Γ. Spin–orbit coupling, which is left out, may narrow this gap. In our tests on 257 tellurides, pooled over methods from PBE and r²SCAN to hybrids and G₀W₀, it took 0.2 eV off the gap in the median, and up to 0.6."]}, "run_times": {"this_calculation": ["VASP, AM05 single point, 2 runs (8 atoms): 27 s (3×3×3 k-mesh, spin-polarised, light settings) and 38 s (5×5×5 k-mesh) on 16 vCPUs (AMD EPYC).", "The learned potential PET-OMat, finite-difference Hessian to precondition DFT's relaxation (8 atoms): 13 s on 4 vCPUs (AMD EPYC).", "VASP, AM05 relaxation (8 atoms, 3×3×3 k-mesh, 3 steps): 51 s on 16 vCPUs (AMD EPYC).", "VASP, AM05 single point with band energies (8 atoms, 75 k-points, bands at 69 k-points): 47 s on 16 vCPUs (Intel Xeon).", "Together these used 44 vCPU-minutes."]}}